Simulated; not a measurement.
{"formula": "Rh4PdPt4", "space_group": "I4/mmm", "property": "electric field gradients and quadrupole couplings", "method": {"name": "r²SCAN", "program": "our DFT code", "known_error": "These runs use our DFT code's usual PAW data, as the ground state did."}, "notes": ["The gradients are for atoms at rest. Vzz is the tensor's principal value of largest size. A coupling is the size of eQVzz/h, for the isotope's tabulated quadrupole moment Q (Stone, IAEA, INDC(NDS)-0833, 2021).", "Spin–orbit coupling is left out, which can move the gradients at and beside Pt. In our tests it moved some heavy elements' by next to nothing, and Bi's in Bi₂Se₃ by over half.", "We haven't compared a gradient at Pt with measurement, so the known error doesn't cover it.", "The gradients are those of the magnetic state, whose order, uneven filling of the orbitals or slight distortion can give a site a gradient or an asymmetry that the structure's symmetry forbids. Where it makes a site's atoms differ, the largest is given. An NQR line leaves out the hyperfine field of that order, which would split it.", "The remaining notes are on the crystal's structure and ground state.", "The magnetic orders were compared without spin–orbit coupling, which is strong on Rh, and can change which is lowest.", "r²SCAN can give a metal moments that are too large, or that the real one lacks, and can choose the wrong order."], "caution": "Some of these results are doubtful; see the notes after them.", "values": {"sites": {"Rh": {"Vzz_1e21_V_per_m2": 0.41, "asymmetry": 0.16}, "Pd": {"Vzz_1e21_V_per_m2": -0.35, "asymmetry": 0.0, "isotope": "105Pd", "quadrupole_coupling_size_MHz": 5.52, "highest_NQR_line_MHz": 1.66}, "Pt": {"Vzz_1e21_V_per_m2": -0.47, "asymmetry": 0.58, "Vzz_axis": "at right angles to c (towards a neighbouring Rh)"}}}, "structure": {"cell": {"a": 8.254, "c": 3.885}, "sites": [["Rh", "8h", 0.3327, 0.3327, 0], ["Pd", "2a", 0, 0, 0], ["Pt", "8i", 0.3294, 0, 0]], "relaxed_in": "r²SCAN", "starting_structure": "a calculated one from the Alexandria database"}, "ground_state": {"method": "r²SCAN", "program": "our DFT code", "energy_above_hull_meV_per_atom": 25, "magnetic_order": "ferromagnetic"}, "notes_on_the_results": {"notes": ["At Pt, a coarser mesh of k-points changes the gradient by 10%.", "By Löwdin's projections in our DFT code, Pt's d orbitals hold 8.90 electrons, and dxy + dx²−y² − (dxz + dyz)/2 − dz² is 0.00, with z along the axis of Vzz. These counts move charge from anions to cations, so they compare only between sites with like neighbours, and to about 0.03 electron. A positive imbalance makes Vzz more positive, but uneven p orbitals, which aren't counted, often outweigh it.", "The gradient at Pd and Pt is what is left of large parts that cancel. In our repeats of gradients over 0.3 × 10²¹ V/m² that passed our other checks, our DFT code's and VASP's sizes differed by over a quarter at 3 of 36 sites of Pd.", "At Rh and Pd, a coarser mesh of k-points may change the gradient by up to a quarter, or by 0.04 × 10²¹ V/m² where it is small."]}, "run_times": {"this_property": ["Our DFT code, r²SCAN single point with electric field gradients (9 atoms, 3,000 k-points, spin-polarised): 2.2 min on 16 vCPUs (Intel Xeon).", "Our DFT code, r²SCAN single point with electric field gradients on a coarser k-mesh as a check (9 atoms, 1,536 k-points, spin-polarised): 4.2 min on 4 vCPUs (Intel Xeon).", "Our DFT code, r²SCAN single point (9 atoms, 648 k-points, spin-polarised): 81 s on 4 vCPUs (AMD EPYC).", "Together these used 58 vCPU-minutes."]}}